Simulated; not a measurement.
{"formula": "ZrNiSi", "space_group": "Pnma", "property": "surface energy and work function", "of": {"face": "(0 0 1)", "termination": "Zr, with Si at 0.55 Å beneath it as cut"}, "method": {"name": "r²SCAN on a slab", "program": "dft", "known_error": "In our r²SCAN tests, work functions were 0.2 eV too low on average and up to 0.7 (37 faces of 16 crystals), and five elements' mean surface energies within 21% of measurement; compounds' are untested."}, "notes": ["The slab has no spin, so any moment that Ni would take up at the face is left out.", "The surface stress is rough: in our test on one face of a metal, it went from 0.8 to 1.9 N/m with the mesh and the thickness.", "The cut breaks 24.4 Zr–Ni (2.82 to 2.83 Å), 16.3 Zr–Si (2.76 Å), 8.1 Ni–Si (2.53 Å) and 8.1 Zr–Zr (3.36 Å) bonds per nm², for the two new faces together.", "The slab is bare and stoichiometric. A learned potential (PET-OMat) chose its cut and starting positions, from which r²SCAN relaxed it. A reconstruction may have been missed, and no other thickness was tried."], "caution": "The crystal's structure or ground state is in some doubt; see the notes after the results.", "values": {"surface_energy_J_per_m2": 2.65, "work_function_eV": 3.44, "tensile_surface_stress_averaged_over_directions_N_per_m": 2.6, "outer_atoms_move_out_from_slab_middle_A": {"Zr": -0.12}}, "structure": {"cell": {"a": 6.467, "b": 3.799, "c": 7.252}, "sites": [["Zr", "4c", 0.0152, 0.25, 0.187], ["Ni", "4c", 0.1396, 0.25, 0.5613], ["Si", "4c", 0.2747, 0.25, 0.8885]], "relaxed_in": "r²SCAN", "starting_structure": "a calculated one from the Materials Project", "slab": {"atoms": 24, "thickness_A": 14.5, "surface_cell": {"a": 3.8, "b": 6.47, "gamma": 90.0}}}, "ground_state": {"method": "r²SCAN", "program": "dft", "energy_above_hull_meV_per_atom": 0, "magnetic_order": "none"}, "notes_on_the_results": {"notes": ["Another cut of this face gives 2.4 J/m².", "The remaining notes are on the crystal's structure and ground state.", "Learned potentials relaxed some other structures of this formula and put them higher, and DFT didn't calculate them, so one may still be lower."]}, "run_times": {"this_property": ["The learned potential PET-OMat, first guess at the structure, which DFT may not use (12 atoms): 8 s on 4 vCPUs (AMD EPYC).", "The learned potential PET-OMat, screening and relaxations of candidate slabs, 3 runs (at most 112 atoms): from 42 s (1 face) to 3.4 min (13 faces) on 16 vCPUs (AMD EPYC), summing to 5.0 min.", "r²SCAN relaxation in a fixed cell, 4 runs (cell with vacuum): from 31 s (24 atoms, 60 k-points, 5 steps) to 86 s (48 atoms, 30 k-points, 6 steps) on 16 vCPUs (AMD EPYC), summing to 3.9 min.", "r²SCAN single point, 6 runs: from 24 s (12 atoms, 1,215 k-points) to 65 s (24 atoms, 135 k-points, cell with vacuum) on 16 vCPUs (AMD EPYC), summing to 4.6 min.", "r²SCAN single point (12 atoms, 1,260 k-points): 61 s on 4 vCPUs (AMD EPYC).", "Together these used 3.7 vCPU-hours.", "These runs were for 4 cuts of its faces together."]}}